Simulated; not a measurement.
{"formula": "PrCdAsO", "space_group": "P4/nmm", "property": "relaxed structure and formation energy", "method": {"name": "r²SCAN", "program": "our DFT code", "known_error": "On compounds of trivalent lanthanides with 4f in the core in our tests, it missed measured volumes by 1.5% and five formation enthalpies by 0.1 eV per atom on average. Its competing phases and elements may have used any of our builds. Put on one zero, their energies agreed within 0.13 meV per atom in nine of ten, but about one magnetic run in fifty ended in another state."}, "notes": ["A learned potential took the relaxation's first steps, and DFT finished it. No distortion of lower symmetry was looked for, except any that an order of spins or orbitals brings, so the crystal may be unstable against one.", "The hull is built from a list of measured and predicted phases of these elements, in the same method. Most of those were relaxed by a learned potential and then loosely by DFT, which in a few left the potential's cell as it was.", "Our list of phases has no other structure of this formula, so none was compared.", "Pr is calculated as trivalent, with its 4f electrons held in the core, so their moment and levels are left out. Its PAW file is pslibrary's, regenerated with an added f projector that was set by agreement with VASP.", "Holding 4f in the core leaves false steps in formation energy from one lanthanide to the next. In our tests against measurement, and relative to La₂O₃, the sesquioxides in plain r²SCAN are bound too weakly by 0.4 eV for each Pr, 0.25 for Nd and 0.1 for Sm, and too strongly by up to 0.1 for Tb to Er and 0.2 for Tm. Gd's and Lu's, with 4f in the valence, are 0.15 and 0.2 too weak on that scale. The steps are smaller in alloys. The energy above the hull mostly cancels these steps. A frozen 4f shell overstates the lanthanides' contraction. In our r²SCAN tests against measured cells, insulators' volumes were typically 2% too large with Pr or Nd and 1 to 2% too small with Dy to Tm, against 0.5% too large with Y, La or Lu. Pr's filled 4f level can really lie above the anions' bands, and narrow the gap greatly. Pr₂O₃'s measured optical gap is 3.9 eV (quoted by Boust et al., arXiv:2110.00400), while in our test HSE06 gave 5.3 with Pr's 4f shell frozen.", "The gap in r²SCAN is typically 20 to 30% too narrow, by our tests."], "values": {"formation_energy_eV_per_atom": -1.9, "energy_above_hull_meV_per_atom": 0, "band_gap_eV": 1.47, "gap_is_direct": true, "least_direct_gap_eV": 1.47, "density_g_per_cm3": 6.96, "volume_Å3_per_atom": 20.52, "magnetic_order_without_4f_moments": "none", "dimensions_of_bonding": 3, "is_polar": false, "nearest_neighbours_Å": {"Pr–O": 2.39, "Cd–As": 2.76}, "neighbours": {"Pr": "4 O at 2.39 Å and 4 As at 3.43 Å [1 more As at 4.00 Å]", "Cd": "4 As at 2.76 Å and 4 Cd at 2.97 Å [CdAs₄ tetrahedron, angles 99 to 115°]", "As": "4 Cd at 2.76 Å and 4 Pr at 3.43 Å", "O": "4 Pr at 2.39 Å"}, "shortest_distances_of_other_pairs_Å": {"Pr–Pr": 3.75}, "lowest_mixture_of_other_formulas": [{"formula": "PrCd3As3", "space_group": "Ama2", "share_of_atoms": 0.583, "formation_energy_eV_per_atom": -0.636, "structure_is_by_analogy": true}, {"formula": "Pr2O3", "space_group": "Ia-3", "share_of_atoms": 0.417, "formation_energy_eV_per_atom": -3.548, "structure_is_from": "the Materials Project"}], "energy_above_that_mixture_meV_per_atom": -51}, "structure": {"origin_choice": 2, "cell": {"a": 4.201, "c": 9.302}, "sites": [["Pr", "2c", 0.25, 0.25, 0.3772], ["Cd", "2a", 0.75, 0.25, 0], ["As", "2c", 0.25, 0.25, 0.8074], ["O", "2b", 0.75, 0.25, 0.5]], "relaxed_in": "r²SCAN", "before_relaxation": {"source": "a calculated one, made by putting other elements into a structure from the Materials Project or the Crystallography Open Database and relaxing it with the learned potential PET-OMat", "space_group": "P4/nmm", "origin_choice": 2, "cell": {"a": 4.231, "c": 9.298}, "sites": [["Pr", "2c", 0.25, 0.25, 0.3783], ["Cd", "2a", 0.75, 0.25, 0], ["As", "2c", 0.25, 0.25, 0.8036], ["O", "2b", 0.75, 0.25, 0.5]]}}, "notes_on_the_results": {"notes": ["Through its 4 As and 4 O, Pr shares faces with 4 Pr, edges with 4 Pr and 4 Cd, and corners with 4 Pr and 8 Cd. Through its 4 As, Cd shares edges with 4 Pr and 4 Cd, and corners with 8 Pr and 4 Cd (Cd–As–Cd 99°).", "The formation energy is relative to double hcp Pr, hcp Cd, black As (not its usual form) and O₂ molecules.", "The relaxed crystal is itself among the listed phases, one from OQMD.", "No moments survive from a start with parallel spins.", "The band gap is direct, at Γ."]}, "run_times": {"relaxation_and_ground_state": ["The learned potential PET-OMat, first guess at the structure, which DFT may not use (8 atoms): 9 s on 4 vCPUs (AMD EPYC).", "Our DFT code, r²SCAN single point, 2 runs (8 atoms): 14 s (256 k-points) and 21 s (64 k-points, spin-polarised) on 4 vCPUs (Intel Xeon).", "Our DFT code, r²SCAN relaxation (8 atoms, 64 k-points, 6 steps): 15 s on 4 vCPUs (Intel Xeon).", "Our DFT code, r²SCAN single point with band energies, 2 runs (8 atoms, 64 k-points): 8 s (bands at 10 k-points) and 13 s (bands at 58 k-points) on 4 vCPUs (Intel Xeon).", "Together these used 5.3 vCPU-minutes."]}}